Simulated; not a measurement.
{"formula": "SrTi2F11", "space_group": "P-1", "property": "relaxed structure and formation energy", "method": {"name": "r²SCAN", "program": "dft", "known_error": "On oxides and halides in our tests, it missed measured formation enthalpies by 0.07 eV per atom and volumes by 1% on average. Its competing phases and elements may have used any of our builds. Put on one zero, their energies agreed within 0.13 meV per atom in nine of ten, but about one magnetic run in fifty ended in another state."}, "notes": ["A learned potential took the relaxation's first steps, and DFT finished it. No distortion of lower symmetry was looked for, except any that an order of spins or orbitals brings, so the crystal may be unstable against one.", "The hull is built from a list of measured and predicted phases of these elements, in the same method. Most of those were relaxed by a learned potential and then loosely by DFT, which in a few left the potential's cell as it was.", "In our tests the cohesive energies of 22 transition metals missed by 0.4 eV per atom on average, and a compound carries its elements' errors in proportion.", "A label such as Ti1 counts that element's sites, in the structure's order.", "The formation energy is relative to fcc Sr (ferromagnetic in r²SCAN, unlike the real metal; the moments lower that metal by about 8 meV per Sr atom), ω-Ti (lower in r²SCAN than its usual form) and F₂ molecules.", "Our list of phases has no other structure of this formula, so none was compared.", "Its gap is called direct or indirect in the zone of the magnetic cell, which is 4 times as large as the crystal's primitive cell and folds its bands.", "Where the moments lie on non-metals, the gap in r²SCAN can be far narrower than a hybrid functional's.", "r²SCAN can choose the wrong magnetic order, or give one to a crystal that really has none."], "caution": "Some of these results are doubtful; see the notes after them.", "structure": {"cell": {"a": 7.913, "b": 8.094, "c": 8.189, "alpha": 99.92, "beta": 114.27, "gamma": 112.61}, "sites": [["Sr", "2i", 0.4874, 0.2256, 0.7593], ["Ti", "2i", 0.0175, 0.8473, 0.1635], ["Ti", "2i", 0.3127, 0.6198, 0.6314], ["F", "1a", 0, 0, 0], ["F", "1g", 0, 0.5, 0.5], ["F", "2i", 0.0276, 0.3493, 0.7608], ["F", "2i", 0.1601, 0.092, 0.7807], ["F", "2i", 0.1831, 0.7955, 0.0791], ["F", "2i", 0.2551, 0.0255, 0.3978], ["F", "2i", 0.263, 0.3849, 0.0766], ["F", "2i", 0.2776, 0.3756, 0.5955], ["F", "2i", 0.3241, 0.6247, 0.4122], ["F", "2i", 0.3558, 0.8692, 0.6839], ["F", "2i", 0.3821, 0.2926, 0.2744], ["F", "2i", 0.3927, 0.67, 0.8881]], "relaxed_in": "r²SCAN", "before_relaxation": {"source": "a calculated one from the Alexandria database", "space_group": "I4/mcm", "cell": {"a": 9.048, "c": 10.72}, "sites": [["Sr", "4a", 0, 0, 0.25], ["Ti", "8h", 0.155, 0.655, 0], ["F", "4d", 0, 0.5, 0], ["F", "8h", 0.2992, 0.7992, 0], ["F", "32m", 0.0571, 0.2341, 0.3762]]}}, "values": {"formation_energy_eV_per_atom": -3.492, "energy_above_hull_meV_per_atom": 49, "cohesive_energy_eV_per_atom": 4.98, "band_gap_eV": 1.9, "gap_is_direct": true, "least_direct_gap_eV": 1.9, "density_g_per_cm3": 3.21, "volume_Å3_per_atom": 14.5, "magnetic_order": "antiferromagnetic", "kind_of_order_is_decided_in_this_method": false, "net_moment_μB_per_formula_unit": 0.0, "dimensions_of_bonding": 3, "is_polar": false, "nearest_neighbours_Å": {"Ti–F": 1.77, "F–F": 1.94, "Sr–F": 2.48}, "neighbours": {"Sr": "8 F at 2.48 to 2.69 Å", "Ti1 and Ti2": "6 F at 1.77 to 2.06 Å [TiF₆ octahedron, uneven bonds, angles 76 to 103°]", "F1 and F2": "2 Ti at 1.96 to 1.97 Å (180° apart)", "F3": "1 Ti at 1.77 Å", "F4, F5, F6, F8, F9, F10 and F12": "1 Ti at 1.81 to 1.85 Å and 1 Sr at 2.48 to 2.57 Å", "F7": "1 F at 1.94 Å, 1 Ti at 2.06 Å (F–F–Ti 109°) and 1 Sr at 2.69 Å", "F11": "1 F at 1.94 Å and 1 Ti at 1.97 Å (F–F–Ti 112°)"}, "shortest_distances_of_other_pairs_Å": {"Ti–Ti": 3.91, "Sr–Ti": 4.0}, "lowest_mixture_of_other_formulas": [{"formula": "SrTiF6", "space_group": "R-3m", "share_of_atoms": 0.571, "formation_energy_eV_per_atom": -3.926, "structure_is_by_analogy": true}, {"formula": "TiF4", "space_group": "Pnma", "share_of_atoms": 0.357, "formation_energy_eV_per_atom": -3.623, "structure_is_from": "the Materials Project"}, {"formula": "F2", "space_group": "C2/c", "share_of_atoms": 0.071, "formation_energy_eV_per_atom": -0.048, "structure_is_from": "the Materials Project"}], "energy_above_that_mixture_meV_per_atom": 49}, "notes_on_the_results": {"notes": ["The crystal's relaxation began in space group I4/mcm with 28 atoms in the primitive cell, and didn't keep that symmetry.", "Through its 8 F, Sr shares corners with 8 Ti. Through its 6 F, each Ti shares corners with 4 Sr and 1 Ti (Ti–F–Ti 180°).", "Against the structure on which the magnetic orders were first compared, the lowest one's relaxation strains the crystal by up to 4.5% and shifts atoms by up to 0.99 Å.", "Relaxed from the crystal's structure, a start with parallel spins ends as low or lower, so the magnetic order is in doubt."]}, "run_times": {"relaxation_and_ground_state": ["The learned potential PET-MAD, first guess at the structure, which DFT may not use (28 atoms): 10 s on 4 vCPUs (Intel Xeon).", "r²SCAN single point, 2 runs (28 atoms): 12 s (4×4×4 k-mesh, light settings) and 22 s (3×3×3 k-mesh, spin-polarised) on 4 vCPUs (AMD EPYC).", "r²SCAN single point, 16 runs (spin-polarised): from 7 s (28 atoms, 4×4×4 k-mesh, light settings) to 5.0 min (112 atoms, 64 k-points) on 16 vCPUs, summing to 12 min.", "r²SCAN relaxation, 7 runs (spin-polarised): from 28 s (28 atoms, 5×5×5 k-mesh, 6 steps) to 14 min (112 atoms, 36 k-points, 21 steps) on 16 vCPUs (AMD EPYC), summing to 24 min.", "r²SCAN single point with band energies, 2 runs (112 atoms, 64 k-points, spin-polarised): 7.1 min (bands at 38 k-points) and 11 min (bands at 80 k-points) on 16 vCPUs (AMD EPYC).", "Together these used 14 vCPU-hours."]}}